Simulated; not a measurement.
{"conductor": "Mo (bcc)", "space_group": "Im-3m (229)", "shape": "a free-standing (111) film", "atoms_in_the_bare_cut's_repeat": "Mo33", "nominal_thickness_nm_at_r²SCAN's_lattice": 3.0, "series": ["The (111) films of Mo (bcc)", "Conductors' bare films of about 3 nm in thickness"], "about": "The ballistic conductance counts the channels that are open along the current, with the atoms at rest. It's the most that this perfect periodic structure could pass, with ideal contacts, and isn't a resistivity: a real line conducts far less once it's longer than a mean free path, and roughness can scatter its surface's states most.", "method": "Plane-wave PAW DFT in VASP, in r²SCAN, PBEsol, RPBE and PBEsol+SOC, at 450 eV, with the datasets Mo_pv, about 15 Å of vacuum and no dipole correction. The structure is r²SCAN's, and in PBEsol and RPBE it's scaled evenly to that method's own bulk volume, without being relaxed again. PBEsol+SOC adds spin–orbit coupling to PBEsol's converged potential, without further self-consistency. The self-consistent run, which gives the work function, has a Gaussian smearing of 0.06 eV, and k-points that span 60 Å or more. In its fixed potential we took the bands and their slopes at 52 k-points in r²SCAN. Our own script then continued each level linearly across its cell of that mesh, found the chemical potential at 300 K, and averaged the number of open channels over the electrons' energies. The bulk's values are calculated likewise, along the same direction. The nominal thickness is that of a layer that holds the conductor's atoms at the bulk's mean volume for an atom. The excess energy is at 0 K, over as much of the bulk crystal as its atoms make. 1 fΩ m² is 10⁻¹⁵ Ω m², and one quantum is 77.5 µS.", "structure_found_by": "It's a flat cut through the crystal. It keeps r²SCAN's bulk lattice along its plane, in the shortest repeat. PBEsol relaxed all its atoms, both as cut and from a shaken start with no symmetry. The shaken one ended no lower, to within 10 meV, so r²SCAN then relaxed the other. Longer repeats and other packings weren't searched, so it needn't be the lowest form, and a real film might reconstruct or break up. r²SCAN's relaxation has 0.1 eV of smearing, and k-points that span 40 Å or more. With those it also tried a start with parallel moments and one with mixed signs. No moment of 0.1 μB stayed that lowers the cell by 3 meV, so the final runs start with no spin.", "tests": "Our sums gave free electrons' exact conductance within 1% in one, two and three dimensions, but they can miscount at a node or a small gap, usually upwards, unless the mesh there is very fine. Several metals' bulk conductances are within about 1% of those that a second code, our DFT code, gave by another method, and CoSi's and CuAl2's within 3%. A finer mesh moved most tested bulks' by at most about 1%. In seven films, of Cu, Ru, Mo, NiAl, MoP, CoSi and NbAs, a cutoff of 600 eV, 5 Å more vacuum, denser k-points or a finer mesh for the bands moved r²SCAN's conductance by at most 1.1%, its excess energy by 0.4% and its work function by 0.03 eV (0.7%). ", "lab_check": "The conductance hasn't been checked against measurements. The work functions missed our check, on 24 clean faces of ten elements, in films of 1.5 nm or more, against Derry, Kern and Worth's recommended values (as arXiv:1902.07811 quotes them). On average r²SCAN's were 0.28 eV (5.9%) off, PBEsol's 0.20 eV (4.2%) and RPBE's 0.41 eV (8.7%), mostly too low, where our mark was 5%. Their changes between faces were 38 to 43% off, against a mark of 35%, though about 89% had the right sign.", "results": {"r²SCAN": {"ballistic_conductance_along": {"[10-1]": {"in_quanta_of_2e2_over_h_per_nm_of_width": 19.1, "per_area_of_the_cross_section_per_fOhm_m2": 0.493, "the_bulk's_per_fOhm_m2": 1.15, "over_the_bulk's": 0.428, "quanta_with_the_chemical_potential_shifted_by_eV": {"-0.2": 20.8, "-0.1": 19.3, "+0.1": 19.9, "+0.2": 20.9}}, "[1-21]": {"in_quanta_of_2e2_over_h_per_nm_of_width": 19.0, "per_area_of_the_cross_section_per_fOhm_m2": 0.491, "the_bulk's_per_fOhm_m2": 1.19, "over_the_bulk's": 0.412, "quanta_with_the_chemical_potential_shifted_by_eV": {"-0.2": 20.5, "-0.1": 19.0, "+0.1": 19.9, "+0.2": 20.8}}}, "density_of_states_at_the_chemical_potential_per_eV_and_atom_of_the_conductor": 0.654, "the_bulk's_density_of_states": 0.543, "work_function_eV": 4.01, "excess_energy_eV_per_atom": 0.21, "excess_energy_per_nominal_surface_J_m2": 3.23}, "PBEsol": {"lengths_scaled_by": 0.992, "ballistic_conductance_along": {"[10-1]": {"in_quanta_of_2e2_over_h_per_nm_of_width": 20.6, "per_area_of_the_cross_section_per_fOhm_m2": 0.536, "the_bulk's_per_fOhm_m2": 1.23, "over_the_bulk's": 0.434, "quanta_with_the_chemical_potential_shifted_by_eV": {"-0.2": 22.2, "-0.1": 22.4, "+0.1": 20.5, "+0.2": 22.3}}, "[1-21]": {"in_quanta_of_2e2_over_h_per_nm_of_width": 20.6, "per_area_of_the_cross_section_per_fOhm_m2": 0.535, "the_bulk's_per_fOhm_m2": 1.28, "over_the_bulk's": 0.419, "quanta_with_the_chemical_potential_shifted_by_eV": {"-0.2": 21.7, "-0.1": 22.0, "+0.1": 20.2, "+0.2": 21.9}}}, "density_of_states_at_the_chemical_potential_per_eV_and_atom_of_the_conductor": 0.693, "the_bulk's_density_of_states": 0.584, "work_function_eV": 4.09, "excess_energy_eV_per_atom": 0.215, "excess_energy_per_nominal_surface_J_m2": 3.36}, "RPBE": {"lengths_scaled_by": 1.0062, "ballistic_conductance_along": {"[10-1]": {"in_quanta_of_2e2_over_h_per_nm_of_width": 19.3, "per_area_of_the_cross_section_per_fOhm_m2": 0.494, "the_bulk's_per_fOhm_m2": 1.17, "over_the_bulk's": 0.423, "quanta_with_the_chemical_potential_shifted_by_eV": {"-0.2": 21.5, "-0.1": 19.5, "+0.1": 19.1, "+0.2": 21.4}}, "[1-21]": {"in_quanta_of_2e2_over_h_per_nm_of_width": 19.4, "per_area_of_the_cross_section_per_fOhm_m2": 0.497, "the_bulk's_per_fOhm_m2": 1.21, "over_the_bulk's": 0.41, "quanta_with_the_chemical_potential_shifted_by_eV": {"-0.2": 21.4, "-0.1": 19.7, "+0.1": 18.9, "+0.2": 21.4}}}, "density_of_states_at_the_chemical_potential_per_eV_and_atom_of_the_conductor": 0.726, "the_bulk's_density_of_states": 0.602, "work_function_eV": 3.85, "excess_energy_eV_per_atom": 0.186, "excess_energy_per_nominal_surface_J_m2": 2.81}, "PBEsol+SOC": {"lengths_scaled_by": 0.992, "ballistic_conductance_along": {"[10-1]": {"in_quanta_of_2e2_over_h_per_nm_of_width": 19.4, "per_area_of_the_cross_section_per_fOhm_m2": 0.504, "the_bulk's_per_fOhm_m2": 1.22, "over_the_bulk's": 0.412, "quanta_with_the_chemical_potential_shifted_by_eV": {"-0.2": 20.9, "-0.1": 21.2, "+0.1": 18.9, "+0.2": 20.7}}, "[1-21]": {"in_quanta_of_2e2_over_h_per_nm_of_width": 19.5, "per_area_of_the_cross_section_per_fOhm_m2": 0.506, "the_bulk's_per_fOhm_m2": 1.27, "over_the_bulk's": 0.4, "quanta_with_the_chemical_potential_shifted_by_eV": {"-0.2": 20.5, "-0.1": 21.1, "+0.1": 18.6, "+0.2": 20.5}}}, "density_of_states_at_the_chemical_potential_per_eV_and_atom_of_the_conductor": 0.691, "the_bulk's_density_of_states": 0.583}}, "agreement_on_the_conductance_per_area": {"[10-1]": {"range_across_methods_as_percent_of_their_mean": 9, "it_is": "below the bulk's in every method"}, "[1-21]": {"range_across_methods_as_percent_of_their_mean": 9, "it_is": "below the bulk's in every method"}}, "inside_the_film": {"about": "In r²SCAN. The shares of the conductance along [10-1] weigh each state by its projections on the atoms' spheres, which favour d orbitals.", "layers": 33, "spacings_of_the_top_layers_in_the_bulk_and_here_A": [[0.911, 0.721], [0.91, 0.709], [0.911, 1.024]], "percent_of_the_conductance_by_layer_from_the_top": [["Mo", 3.6], ["Mo", 2.6], ["Mo", 3.8], ["Mo", 2.4], ["Mo", 2.3], ["Mo", 3.1], ["Mo", 2.4], ["Mo", 3.0], ["Mo", 2.7], ["Mo", 3.4], ["Mo", 2.8], ["Mo", 3.2], ["Mo", 3.1], ["Mo", 3.4], ["Mo", 3.0], ["Mo", 3.6], ["Mo", 3.2], ["Mo", 3.6], ["Mo", 3.0], ["Mo", 3.4], ["Mo", 3.1], ["Mo", 3.2], ["Mo", 2.8], ["Mo", 3.4], ["Mo", 2.7], ["Mo", 3.0], ["Mo", 2.4], ["Mo", 3.1], ["Mo", 2.3], ["Mo", 2.4], ["Mo", 3.8], ["Mo", 2.6], ["Mo", 3.6]], "surface_states": {"about": "States with over three quarters of their weight within 5 Å of the outermost atoms. We haven't tested which of them are topological.", "percent_of_the_conductance": 4, "percent_of_the_atoms_that_lie_there": 36}}, "structure_in_r²SCAN": {"repeat_A": [[4.4605, 0.0, 0.0], [2.2303, 3.8629, 0.0]], "currents'_directions": {"[10-1]": [1.0, 0.0, 0.0], "[1-21]": [0.0, -1.0, 0.0]}, "atoms_A": [["Mo", 4.461, 2.575, 7.749], ["Mo", 2.23, 1.288, 8.471], ["Mo", 0.0, 0.0, 9.18], ["Mo", 4.461, 2.575, 10.204], ["Mo", 2.23, 1.288, 11.092], ["Mo", 0.0, 0.0, 12.038], ["Mo", 4.461, 2.575, 12.948], ["Mo", 2.23, 1.288, 13.873], ["Mo", 0.0, 0.0, 14.769], ["Mo", 4.461, 2.575, 15.675], ["Mo", 2.23, 1.288, 16.577], ["Mo", 0.0, 0.0, 17.492], ["Mo", 4.461, 2.575, 18.41], ["Mo", 2.23, 1.288, 19.318], ["Mo", 0.0, 0.0, 20.231], ["Mo", 4.461, 2.575, 21.145], ["Mo", 2.23, 1.288, 22.05], ["Mo", 0.0, 0.0, 22.955], ["Mo", 4.461, 2.575, 23.869], ["Mo", 2.23, 1.288, 24.782], ["Mo", 0.0, 0.0, 25.69], ["Mo", 4.461, 2.575, 26.608], ["Mo", 2.23, 1.288, 27.523], ["Mo", 0.0, 0.0, 28.425], ["Mo", 4.461, 2.575, 29.331], ["Mo", 2.23, 1.288, 30.227], ["Mo", 0.0, 0.0, 31.152], ["Mo", 4.461, 2.575, 32.062], ["Mo", 2.23, 1.288, 33.008], ["Mo", 0.0, 0.0, 33.896], ["Mo", 4.461, 2.575, 34.92], ["Mo", 2.23, 1.288, 35.629], ["Mo", 0.0, 0.0, 36.351]]}, "run_times": ["r²SCAN relaxation of a bulk crystal, in VASP, 2 runs (1 atoms): 13 to 24 s each on 16 vCPUs (AMD EPYC).", "r²SCAN bands of a bulk crystal, in VASP (1 atoms): 185 s on 16 vCPUs (AMD EPYC).", "PBEsol relaxation of a bulk crystal, in VASP, 2 runs (1 atoms): 6 to 12 s each on 16 vCPUs (AMD EPYC).", "PBEsol bands of a bulk crystal, in VASP (1 atoms): 104 s on 16 vCPUs (AMD EPYC).", "RPBE relaxation of a bulk crystal, in VASP, 2 runs (1 atoms): 9 to 10 s each on 16 vCPUs (AMD EPYC).", "RPBE bands of a bulk crystal, in VASP (1 atoms): 79 s on 16 vCPUs (AMD EPYC).", "PBEsol bands with spin–orbit coupling of a bulk crystal, in VASP (1 atoms): 336 s on 16 vCPUs (AMD EPYC).", "PBEsol relaxation of a film, in VASP, 2 runs (33 atoms): 7,109 to 14,826 s each on 32 vCPUs (Intel Xeon).", "r²SCAN relaxation of a film, in VASP (33 atoms): 13,408 s on 32 vCPUs (Intel Xeon).", "r²SCAN single point of a film, in VASP, 2 runs (33 atoms): 2,986 to 3,809 s each on 32 vCPUs (AMD EPYC, Intel Xeon).", "r²SCAN bands of a film, in VASP (33 atoms): 3,553 s on 32 vCPUs (AMD EPYC).", "r²SCAN single point of a bulk crystal, in VASP (1 atoms): 40 s on 16 vCPUs (AMD EPYC).", "PBEsol bands of a film, in VASP (33 atoms): 2,436 s on 32 vCPUs (Intel Xeon).", "PBEsol single point of a bulk crystal, in VASP (1 atoms): 35 s on 16 vCPUs (AMD EPYC).", "RPBE bands of a film, in VASP (33 atoms): 1,831 s on 32 vCPUs (Intel Xeon).", "RPBE single point of a bulk crystal, in VASP (1 atoms): 20 s on 16 vCPUs (AMD EPYC).", "PBEsol bands with spin–orbit coupling of a film, in VASP (33 atoms): 10,220 s on 32 vCPUs (Intel Xeon)."]}